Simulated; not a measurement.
{"formula": "CuIBr", "space_group": "P2_1/c", "property": "electric field gradients and quadrupole couplings", "method": {"name": "r²SCAN+U+rVV10 (U = 3 eV on Cu)", "program": "dft", "known_error": "In our tests on 74 crystals, none a known magnet or with a U, 83 quadrupole couplings lay typically 10% from the measured ones, but small ones can be far off, and in four salts with nearly degenerate d orbitals Fe's Mössbauer splittings were mostly 1.6 to 3 times too large."}, "notes": ["The gradients are for atoms at rest. Vzz is the tensor's principal value of largest size. A coupling is the size of eQVzz/h, for the isotope's tabulated quadrupole moment Q (Stone, IAEA, INDC(NDS)-0833, 2021).", "Spin–orbit coupling is left out, which can move the gradients at and beside I. In our tests it moved some heavy elements' by next to nothing, and Bi's in Bi₂Se₃ by over half."], "caution": "Some of these results are doubtful; see the notes after them.", "values": {"sites": {"Cu": {"Vzz_1e21_V_per_m2": 2.53, "asymmetry": 0.88, "Vzz_axis": "at 25° to its shortest bond (to Br)", "isotope": "63Cu", "quadrupole_coupling_size_MHz": 13.4, "highest_NQR_line_MHz": 7.54}, "I": {"Vzz_1e21_V_per_m2": 92.4, "asymmetry": 0.45, "isotope": "127I", "quadrupole_coupling_size_MHz": 1537, "highest_NQR_line_MHz": 445}, "Br": {"Vzz_1e21_V_per_m2": -17.0, "asymmetry": 0.86, "isotope": "79Br", "quadrupole_coupling_size_MHz": 127, "highest_NQR_line_MHz": 70.8}}}, "structure": {"cell": {"a": 7.253, "b": 6.157, "c": 7.879, "beta": 94.76}, "sites": [["Cu", "4e", 0.143, 0.1061, 0.1565], ["I", "4e", 0.4883, 0.1141, 0.237], ["Br", "4e", 0.0124, 0.7545, 0.6043]], "relaxed_in": "r²SCAN+U+rVV10 (U = 3 eV on Cu)", "starting_structure": "a calculated one from the Alexandria database"}, "ground_state": {"method": "r²SCAN+U+rVV10", "program": "dft", "energy_above_hull_meV_per_atom": 58, "magnetic_order": "none"}, "notes_on_the_results": {"notes": ["By Löwdin's projections, Cu's d orbitals hold 9.83 electrons, and dxy + dx²−y² − (dxz + dyz)/2 − dz² is +0.02, with z along the axis of Vzz. These counts move charge from anions to cations, so they compare only between sites with like neighbours, and to about 0.03 electron. A positive imbalance makes Vzz more positive, but uneven p orbitals, which aren't counted, often outweigh it.", "At I and Br, a coarser mesh of k-points may change the gradient by up to a quarter, or by 0.04 × 10²¹ V/m² where it is small.", "Where the asymmetry is near 1, Vzz's sign and axis say little.", "The remaining notes are on the crystal's structure and ground state.", "The crystal comes out as a metal with its U, which suits insulators: a U favours moments, and an order of charges or orbitals that would open a gap can be missed."]}, "run_times": {"this_property": ["r²SCAN+U+rVV10 single point with electric field gradients, 2 runs (12 atoms): 59 s (252 k-points) and 75 s (504 k-points) on 16 vCPUs (Intel Xeon).", "r²SCAN+U+rVV10 single point (12 atoms, 252 k-points): 65 s on 16 vCPUs (Intel Xeon).", "Together these used 53 vCPU-minutes."]}}